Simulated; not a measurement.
{"formula": "CaAgVO4", "space_group": "Pnma", "property": "orbital make-up of the electronic states", "method": {"name": "r²SCAN, with Löwdin's projections of the states", "program": "our DFT code", "known_error": "In our tests on 61 crystals, our DFT code and VASP agreed within 0.05 eV on a centre and 1 point on a share nine times in ten, but another choice of orbitals often changes a share by 10 to 60% of itself, and typically moves a centre by 0.1 eV, or by 0.3 for an early metal's d and 0.7 for a metal's p."}, "notes": ["Our DFT code projects the states on free atoms' orbitals, made orthogonal by Löwdin's method, and our own script averages over energy, so counts and shares are approximate.", "A shell's centre is the mean energy of the middle 80% of its filled states, over all its element's atoms, and its marks are the means around their 10% and 90% points. Its count includes its share of the bonds, so a formally empty shell has one too.", "What a shell has below the lowest energy that is counted, as in the 2s bands of N, O and F, is left out, so its count can be short.", "Energies are from the valence-band top, and states are counted down to −12 eV. A shell may have gaps between its marks, so its centre is a mean and needn't be a level. Weight in a distant band can pull a mark far out, and the centre too.", "The shares of the highest filled and the lowest empty state are means over any states that are degenerate with them. Those within 0.3 eV can differ, since a flatter band nearby can outweigh that state.", "The rest of the states lies in shells that aren't named, such as most elements' outer s, or in no orbital, as between the atoms. Most metals' empty p shells aren't projected on, so their neighbours' counts and shares take in part of that weight.", "The empty d shell of Ca is projected on for the shares, and not for the counts.", "The d shell of Ca is wide enough to take in part of the neighbours' states, so its weight in the filled states can be too high.", "The remaining notes are on the crystal's structure and ground state.", "r²SCAN puts Cu's and Ag's filled d levels too high, so such a compound's gap is typically 0.8 to 1.5 eV too narrow, and can close."], "structure": {"cell": {"a": 7.035, "b": 5.896, "c": 9.346}, "sites": [["Ag", "4c", 0.2166, 0.25, 0.062], ["Ca", "4c", 0.4988, 0.25, 0.7651], ["V", "4c", 0.2417, 0.25, 0.3967], ["O", "4c", 0.0316, 0.25, 0.4844], ["O", "4c", 0.4191, 0.25, 0.5207], ["O", "8d", 0.2434, 0.509, 0.79]], "relaxed_in": "r²SCAN", "starting_structure": "a calculated one from the Materials Cloud three-dimensional crystals database, as copied in the data set Massive Atomic Diversity"}, "values": {"filled_shells": {"Ag 4d": {"electrons_per_atom": 9.9, "centre_eV": -1.84, "lower_mark_eV": -3.8, "upper_mark_eV": -0.6}, "V 3d": {"electrons_per_atom": 3.0, "centre_eV": -4.13, "lower_mark_eV": -4.8, "upper_mark_eV": -2.4}, "O 2p": {"electrons_per_atom": 5.0, "centre_eV": -3.12, "lower_mark_eV": -4.6, "upper_mark_eV": -1.1}}, "shares_within_0.3_eV_of_the_valence_band_top_percent": {"Ag 4d": 53, "O 2p": 41, "V 3d": 3, "Ca 3d": 1, "the rest": 3}, "shares_within_0.3_eV_of_the_conduction_band_bottom_percent": {"V 3d": 64, "O 2p": 15, "Ca 3d": 3, "the rest": 18}, "shares_of_the_highest_filled_state_percent": {"Ag 4d": 53, "O 2p": 41, "V 3d": 2, "the rest": 3}, "shares_of_the_lowest_empty_state_percent": {"V 3d": 54, "O 2p": 10, "Ca 3d": 3, "the rest": 32}}, "ground_state": {"method": "r²SCAN", "program": "our DFT code", "energy_above_hull_meV_per_atom": 0, "magnetic_order": "none"}, "run_times": {"this_property": ["Our DFT code, r²SCAN single point with density of states, 2 runs (28 atoms, 60 k-points, 480-point k-mesh for the density of states): 44 to 49 s each on 16 vCPUs (AMD EPYC).", "Of these, the runs added for the analysis of the shells (methods run: r²SCAN) used 13 vCPU-minutes.", "Of these, the runs added for the analysis of the band edges (methods run: r²SCAN) used 12 vCPU-minutes.", "A calculation may also rest on runs that weren't added for it."]}}